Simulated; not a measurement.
{"formula": "Sr5OS4", "space_group": "I4", "property": "electronic permittivity and Born charges", "method": {"name": "HSE06 perturbation theory, with the ions held, on the structure from r²SCAN+rVV10", "program": "dft", "known_error": "In our tests of HSE06 on 19 crystals without moments, the electronic permittivity was typically 2% from the measured one, and at worst 35% too low."}, "notes": ["The indices and the reflectance, at normal incidence, hold well below the gap and above the vibrations, and the polarisability is by Clausius and Mossotti's relation. A single permittivity is a mean over directions, and the single index and the reflectance follow from the mean electronic permittivity. The principal indices are listed lowest first, and the birefringence is their spread.", "Tensors have x along a and y in the plane of a and b, and a Born tensor is that of the atom at its site's listed position, with a row for each direction of the field. An element's sites are numbered in the structure's order.", "The structure's stability wasn't tested in HSE06.", "The remaining notes are on the crystal's structure and ground state.", "The gap in r²SCAN+rVV10 is typically 20 to 30% too narrow, by our tests."], "structure": {"cell": {"a": 9.22, "c": 5.959}, "sites": [["Sr", "2a", 0, 0, 0], ["Sr", "8c", 0.0906, 0.2784, 0.4559], ["O", "2a", 0, 0, 0.415], ["S", "8c", 0.0955, 0.2992, 0.9536]], "relaxed_in": "r²SCAN+rVV10", "starting_structure": "a calculated one from the Alexandria database"}, "values": {"electronic_permittivity": 4.09, "refractive_index": 2.02, "principal_refractive_indices": [2.023, 2.023, 2.023], "birefringence": 0.001, "reflectance_below_the_gap": 0.115, "electronic_polarisability_Å3_per_formula_unit": 30.7, "electronic_permittivity_tensor": [[4.09, 0, 0], [0, 4.09, 0], [0, 0, 4.09]], "born_charges_e": [{"site": "Sr1", "mean": 2.3, "tensor": [[2.44, 0.03, 0], [-0.03, 2.44, 0], [0, 0, 2.03]]}, {"site": "Sr2", "mean": 2.37, "tensor": [[2.4, -0.06, 0.02], [-0.05, 2.29, 0.06], [0.02, 0.06, 2.41]]}, {"site": "O", "mean": -2.53, "tensor": [[-2.59, -0.01, 0], [0.01, -2.59, 0], [0, 0, -2.42]]}, {"site": "S", "mean": -2.31, "tensor": [[-2.31, -0.04, 0.02], [-0.04, -2.31, 0.04], [0.01, 0.04, -2.31]]}]}, "ground_state": {"method": "r²SCAN+rVV10", "program": "dft", "energy_above_hull_meV_per_atom": 81, "magnetic_order": "none"}, "run_times": {"this_property": ["HSE06 single point (10 atoms, 3×3×3 k-mesh): 10 s on 16 vCPUs (Intel Xeon).", "HSE06 DFPT permittivity and Born charges with their ground state (10 atoms, 3×3×3 k-mesh, further k-points of its own for the field's response): 86 s on 16 vCPUs (Intel Xeon).", "Together these used 26 vCPU-minutes."]}}